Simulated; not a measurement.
{"formula": "NiZnSi", "space_group": "Pnma", "property": "orbital make-up of the electronic states", "method": {"name": "r²SCAN, with Löwdin's projections of the states", "program": "our DFT code", "known_error": "In our tests on 61 crystals, our DFT code and VASP agreed within 0.05 eV on a centre and 1 point on a share nine times in ten, but another choice of orbitals often changes a share by 10 to 60% of itself, and typically moves a centre by 0.1 eV, or by 0.3 for an early metal's d and 0.7 for a metal's p."}, "notes": ["Our DFT code projects the states on free atoms' orbitals, made orthogonal by Löwdin's method, and our own script averages over energy, so counts and shares are approximate.", "A shell's centre is the mean energy of the middle 80% of its filled states, over all its element's atoms, and its marks are the means around their 10% and 90% points. Its count includes its share of the bonds, so a formally empty shell has one too.", "In our tests against measurement (in arXiv:1505.05245 and arXiv:2007.11150), r²SCAN put the d states of Zn and Cd 1.6 to 3.2 eV too high.", "Energies are from the Fermi level, and states are counted down to −12 eV, or −17 for Zn 3d and Si 3p. A shell may have gaps between its marks, so its centre is a mean and needn't be a level. Weight in a distant band can pull a mark far out, and the centre too.", "Densities of states are of both spins, and are converged to about 5%, except beside narrow peaks and in dips. Those at the Fermi level are averaged over about 0.1 eV, so beside a steep edge they take in its tail.", "The rest of the states lies in shells that aren't named, such as most elements' outer s, or in no orbital, as between the atoms. Most metals' empty p shells aren't projected on, so their neighbours' counts and shares take in part of that weight."], "structure": {"cell": {"a": 5.638, "b": 3.576, "c": 7.466}, "sites": [["Ni", "4c", 0.2175, 0.25, 0.1619], ["Zn", "4c", 0.4637, 0.25, 0.8474], ["Si", "4c", 0.3455, 0.25, 0.4607]], "relaxed_in": "r²SCAN", "starting_structure": "a calculated one from the Open Quantum Materials Database"}, "values": {"filled_shells": {"Ni 3d": {"electrons_per_atom": 9.0, "centre_eV": -2.76, "lower_mark_eV": -4.4, "upper_mark_eV": -1.5}, "Zn 3d": {"electrons_per_atom": 10.0, "centre_eV": -7.88, "lower_mark_eV": -8.3, "upper_mark_eV": -7.2}, "Si 3p": {"electrons_per_atom": 3.4, "centre_eV": -4.79, "lower_mark_eV": -9.0, "upper_mark_eV": -1.2}}, "states_at_the_fermi_level_per_eV_per_atom": 0.28, "mean_states_per_eV_per_atom_in_ranges_from_the_fermi_level": {"−1.5 to 0 eV": 0.35, "−0.3 to 0 eV": 0.27, "0 to 0.3 eV": 0.28, "0 to 1.5 eV": 0.26}, "shares_at_the_fermi_level_percent": {"Ni 3d": 41, "Si 3p": 31, "Zn 3d": 2, "the rest": 26}, "states_at_the_fermi_level_per_eV_per_atom_of_its_element": {"Ni 3d": 0.35, "Zn 3d": 0.015, "Si 3p": 0.26}}, "ground_state": {"method": "r²SCAN", "program": "our DFT code", "energy_above_hull_meV_per_atom": 84, "magnetic_order": "none"}, "notes_on_the_results": {"notes": ["Within 1.5 eV of the Fermi level the density of states, per eV and atom and averaged over about 0.1 eV, is highest (0.64) at the lower end of that range. Within 1.5 eV of the Fermi level it is lowest (0.22) at +1.15 eV."]}, "run_times": {"this_property": ["Our DFT code, r²SCAN single point with density of states (12 atoms, 350 k-points, 1,944-point k-mesh for the density of states): 46 s on 16 vCPUs (Intel Xeon)."]}}